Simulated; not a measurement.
{"material": "amorphous SiO₂/largely crystalline HfO₂ with an oxide layer of 75% W and 25% Nb", "family": "dipole layers between amorphous silica and largely crystalline hafnia", "design": {"dopant": "W", "codopant": "Nb", "share": 25}, "added_cations_1e14_per_cm2": {"Nb": 1.81, "W": 5.44}, "method": "Learned potentials made this structure. NEP89 quenched the two films, and PET-MAD relaxed them, and then, with every mass set to 25 u, melted the middle of the stack at 5000 K, held it at 3200 K for 4.5 ps, cooled it to 1400 K in 9 ps and then to 100 K, and relaxed it. r²SCAN at 500 eV (PAW, Γ point, dipole correction) then relaxed it for up to 12 steps, towards 0.12 eV/Å. Atoms tagged 0 stayed where the potentials put them, and those tagged 2 moved as one body. The undoped stacks' and crystalline oxides' values were calculated beforehand in the DFT code, with the same PAW files. A threshold shift is the vacuum step of a blank, which is the same stack with a layer of HfO₂, less this stack's.", "check_against_measurements": "This method missed its check: for six elements, differences between mean shifts were 0.32 V off, where 0.25 was allowed and predicting no change gives 0.44. That supports a large change's direction, and not its size. The other quantities are unchecked. No measured shift was compared for Nb. No measured shift was compared for W.", "limits": "There is no silicon channel, gate metal or fixed charge, and the layer was put at the interface by hand. The potentials have no explicit long-range electrostatics. PET-MAD's energies favour large dipoles more than r²SCAN's do, so it probably exaggerates differences between layers. The slab's free faces can set its gap. The melt's height is fixed by an assumed volume for each oxide, which the added thickness mostly repeats.", "note": "This is one small glass. Its step scatters from glass to glass by 0.6 to 1.2 V, depending on the layer, so only the mean of many is a prediction. A state's shares are as the DFT code divides it among the atoms, and another division would give other shares.", "zero_of_the_shifts": "The blank only adds HfO₂ to HfO₂, which should shift nothing, yet its vacuum step lies 0.26 ± 0.05 V from that of the stack with no layer, for an unknown cause. So the zero of these shifts is unsure by about that much, and those from the blank were mostly more negative than the measured ones. This layer's mean shift is negative from the blank and positive from the stack with no layer, so the calculation doesn't show which way it moves a threshold.", "threshold_shift_of_all_cells_V": {"mean": -0.154, "standard_error": 0.077, "cells": 127, "mean_from_the_stack_with_no_layer": 0.11}, "r2SCAN": {"vacuum_step_hafnia_less_silica_eV": -1.784, "slab_gap_eV": 3.299, "highest_filled_state_shares": {"Si": 0.0, "O": 0.94, "Hf": 0.06, "W": 0.0, "Nb": 0.0}, "lowest_empty_state_shares": {"Si": 0.0, "O": 0.34, "Hf": 0.02, "W": 0.5, "Nb": 0.13}, "threshold_shift_V": 0.184, "largest_force_left_eV_per_angstrom": 0.109, "dopants": {"Nb": {"effective_coordination_number": 5.2, "oxygen_bond_angstrom": 1.945, "share_of_its_oxygens_on_Si": 0.1, "share_of_its_oxygens_on_Hf": 0.5}, "W": {"effective_coordination_number": 4.31, "oxygen_bond_angstrom": 1.82, "share_of_its_oxygens_on_Si": 0.04, "share_of_its_oxygens_on_Hf": 0.35}}, "Si_O_Si_bridges": 47, "oxygens_on_one_Si": 2, "O_O_bonds": 0}, "structure_from_the_learned_potentials": {"cell_angstrom": [10.5, 10.5, 30.0], "elements": "Si Si Si Si O Si O O O O O O O O Si O Si O O O O Si Si O Si O Si Si O Si O Si O O Si O O Si Si O Si O O O Si O Si O O O O O O O O Si O O O Si O O O O O O Si O O O Si O O O O Hf Hf Hf O O Hf O Hf O Hf O O Hf O O Hf Hf O O Hf Hf O O Hf Hf O O O O Hf O O Hf O Hf O O Hf O O O O O O O Hf O O O O Hf Hf O O O O O Hf Hf O O O O O O O O Hf Hf O O O O O W O Nb O O W Nb O W O O W O O O O O O O O O W O W O O", "tags": "1011010101001010100110011001000000101001000111001101111100101101010111101222222221111221111221211111112211122121212122121112112122111222121222221111111111111111111111111111111", "positions_angstrom": [[5.268, 9.728, 12.458], [0.029, 0.477, 6.013], [4.259, 1.167, 10.711], [1.375, 1.09, 9.681], [0.359, 4.674, 5.373], [9.279, 2.504, 10.816], [9.82, 3.483, 7.396], [8.562, 1.175, 11.47], [0.684, 6.24, 7.583], [6.772, 9.639, 11.804], [0.181, 1.954, 5.361], [3.672, 9.9, 7.665], [10.192, 7.576, 9.826], [10.15, 7.222, 5.384], [4.412, 3.866, 9.333], [7.643, 7.976, 5.462], [10.31, 6.203, 8.945], [6.54, 6.491, 7.26], [8.519, 3.264, 5.093], [4.882, 10.457, 9.803], [1.33, 8.314, 11.858], [5.299, 6.483, 8.272], [2.772, 0.63, 7.063], [4.791, 0.426, 16.334], [8.232, 10.092, 11.173], [7.267, 3.893, 7.315], [9.726, 9.904, 8.534], [1.968, 5.071, 10.866], [4.418, 3.445, 7.764], [9.18, 8.419, 5.889], [9.658, 9.838, 5.213], [4.358, 3.107, 6.194], [4.987, 6.878, 5.182], [2.139, 1.494, 8.291], [10.195, 4.891, 12.653], [1.559, 10.446, 6.221], [4.141, 8.617, 11.993], [0.732, 6.16, 5.953], [6.57, 6.749, 5.672], [5.246, 7.988, 8.892], [3.713, 6.039, 5.844], [9.44, 8.628, 7.508], [3.912, 6.239, 7.448], [4.91, 2.569, 10.204], [4.196, 9.217, 9.019], [2.877, 6.393, 11.136], [8.556, 4.02, 8.27], [9.779, 0.637, 7.457], [4.744, 0.752, 12.205], [9.904, 6.444, 12.17], [2.232, 6.563, 5.452], [0.263, 2.117, 10.246], [5.314, 5.253, 9.369], [9.303, 9.054, 11.843], [8.395, 3.08, 9.57], [10.31, 7.843, 11.455], [7.074, 5.351, 5.022], [8.817, 5.601, 8.593], [9.362, 3.724, 11.867], [9.993, 3.36, 5.784], [0.669, 5.227, 9.903], [2.628, 1.054, 10.719], [3.708, 4.437, 5.496], [0.588, 10.165, 9.412], [3.584, 1.677, 6.105], [1.289, 4.611, 12.283], [7.146, 3.866, 5.69], [2.96, 4.102, 10.031], [2.887, 8.636, 9.766], [8.439, 9.952, 9.548], [2.812, 8.004, 11.254], [5.812, 2.971, 5.46], [7.876, 5.466, 21.257], [0.788, 6.675, 24.925], [7.791, 6.674, 24.918], [4.291, 0.056, 23.448], [6.04, 2.72, 24.548], [7.79, 0.058, 23.449], [6.04, 4.191, 23.156], [9.543, 6.719, 22.963], [9.54, 2.72, 24.555], [6.236, 0.363, 19.29], [4.391, 9.819, 19.304], [9.477, 5.591, 19.063], [0.662, 9.461, 19.562], [6.042, 6.718, 22.962], [9.541, 4.191, 23.164], [4.402, 4.556, 19.476], [10.373, 0.757, 16.698], [4.328, 5.905, 21.267], [2.857, 7.068, 17.302], [7.791, 5.305, 23.445], [7.786, 3.868, 24.976], [0.839, 5.652, 21.306], [0.791, 5.307, 23.451], [7.799, 4.168, 19.368], [7.701, 0.275, 21.346], [6.215, 5.598, 19.32], [9.634, 1.632, 20.869], [2.348, 1.772, 20.821], [0.734, 2.789, 21.093], [1.576, 3.586, 18.381], [2.537, 1.471, 22.966], [2.539, 9.444, 23.164], [7.738, 9.473, 19.649], [0.837, 0.215, 21.335], [2.282, 1.962, 16.424], [0.788, 0.058, 23.451], [6.042, 1.468, 22.965], [6.244, 6.818, 20.896], [2.537, 6.722, 22.967], [7.912, 8.017, 21.066], [4.29, 5.306, 23.447], [1.267, 8.157, 18.077], [4.292, 6.672, 24.921], [3.802, 1.274, 18.649], [9.539, 9.442, 23.159], [4.291, 3.865, 24.974], [4.31, 0.459, 21.184], [6.041, 9.44, 23.158], [6.129, 1.646, 20.824], [9.427, 0.078, 19.514], [5.982, 3.156, 19.49], [0.79, 1.425, 24.926], [9.482, 8.108, 19.09], [9.582, 6.743, 20.814], [2.54, 2.72, 24.551], [0.627, 8.087, 21.027], [7.789, 9.116, 24.976], [0.787, 9.118, 24.976], [2.822, 8.855, 20.102], [4.69, 6.084, 16.993], [2.368, 6.94, 20.896], [2.539, 7.97, 24.552], [4.291, 9.115, 24.975], [0.79, 3.868, 24.978], [5.721, 8.406, 19.8], [7.79, 1.425, 24.925], [7.469, 9.296, 17.528], [4.29, 1.423, 24.92], [2.54, 4.192, 23.162], [9.54, 1.471, 22.969], [6.041, 7.968, 24.548], [9.539, 7.969, 24.549], [10.155, 3.152, 16.298], [9.658, 4.833, 14.174], [7.288, 7.901, 15.078], [0.205, 1.566, 13.882], [9.541, 2.702, 18.919], [4.971, 4.695, 15.823], [3.287, 7.702, 15.361], [8.359, 4.432, 15.626], [7.955, 2.783, 20.907], [1.185, 5.964, 16.901], [8.236, 9.023, 15.934], [10.199, 6.787, 17.61], [6.615, 5.029, 15.034], [3.945, 9.386, 15.435], [3.848, 8.953, 17.448], [7.705, 3.926, 17.334], [9.62, 1.537, 15.178], [5.242, 9.479, 14.088], [2.592, 10.218, 14.868], [1.295, 0.998, 18.971], [8.498, 0.01, 14.869], [3.709, 3.218, 20.733], [3.79, 5.025, 14.66], [5.038, 2.805, 15.614], [8.932, 6.041, 16.474], [2.977, 6.096, 19.131], [3.937, 1.939, 16.938], [8.184, 2.632, 14.813], [0.488, 2.364, 17.864], [4.157, 3.772, 17.559], [9.837, 8.332, 16.285]]}, "structure_after_r2SCAN": {"cell_angstrom": [10.5, 10.5, 30.0], "elements": "Si Si Si Si O Si O O O O O O O O Si O Si O O O O Si Si O Si O Si Si O Si O Si O O Si O O Si Si O Si O O O Si O Si O O O O O O O O Si O O O Si O O O O O O Si O O O Si O O O O Hf Hf Hf O O Hf O Hf O Hf O O Hf O O Hf Hf O O Hf Hf O O Hf Hf O O O O Hf O O Hf O Hf O O Hf O O O O O O O Hf O O O O Hf Hf O O O O O Hf Hf O O O O O O O O Hf Hf O O O O O W O Nb O O W Nb O W O O W O O O O O O O O O W O W O O", "tags": "1011010101001010100110011001000000101001000111001101111100101101010111101222222221111221111221211111112211122121212122121112112122111222121222221111111111111111111111111111111", "positions_angstrom": [[5.37, 9.711, 12.394], [0.029, 0.477, 6.013], [4.295, 1.165, 10.717], [1.402, 1.081, 9.686], [0.359, 4.674, 5.373], [9.348, 2.526, 10.828], [9.82, 3.483, 7.396], [8.656, 1.178, 11.472], [0.684, 6.24, 7.583], [6.838, 9.643, 11.696], [0.181, 1.954, 5.361], [3.672, 9.9, 7.665], [10.227, 7.572, 9.827], [10.15, 7.222, 5.384], [4.465, 3.86, 9.318], [7.643, 7.976, 5.462], [10.315, 6.198, 8.94], [6.54, 6.491, 7.26], [8.519, 3.264, 5.093], [4.921, 10.469, 9.792], [1.391, 8.302, 11.872], [5.299, 6.483, 8.272], [2.772, 0.63, 7.063], [5.542, 0.429, 16.235], [8.309, 10.102, 11.158], [7.267, 3.893, 7.315], [9.726, 9.904, 8.534], [2.049, 5.092, 10.769], [4.418, 3.445, 7.764], [9.18, 8.419, 5.889], [9.658, 9.838, 5.213], [4.358, 3.107, 6.194], [4.987, 6.878, 5.182], [2.139, 1.494, 8.291], [10.409, 4.885, 12.612], [1.559, 10.446, 6.221], [4.202, 8.609, 12.005], [0.732, 6.16, 5.953], [6.57, 6.749, 5.672], [5.242, 7.986, 8.896], [3.713, 6.039, 5.844], [9.44, 8.628, 7.508], [3.912, 6.239, 7.448], [4.942, 2.573, 10.215], [4.219, 9.236, 9.013], [2.946, 6.422, 11.025], [8.556, 4.02, 8.27], [9.779, 0.637, 7.457], [4.799, 0.727, 12.202], [10.01, 6.424, 12.172], [2.232, 6.563, 5.452], [0.318, 2.138, 10.24], [5.361, 5.246, 9.358], [9.369, 9.052, 11.832], [8.435, 3.116, 9.607], [10.374, 7.836, 11.452], [7.074, 5.351, 5.022], [8.817, 5.601, 8.593], [9.495, 3.718, 11.916], [9.993, 3.36, 5.784], [0.69, 5.223, 9.887], [2.665, 1.043, 10.718], [3.708, 4.437, 5.496], [0.587, 10.17, 9.42], [3.584, 1.677, 6.105], [1.47, 4.604, 12.204], [7.146, 3.866, 5.69], [2.994, 4.104, 9.937], [2.907, 8.708, 9.785], [8.455, 9.96, 9.538], [2.868, 8.022, 11.244], [5.812, 2.971, 5.46], [8.828, 5.485, 21.372], [1.758, 6.694, 25.028], [8.761, 6.694, 25.021], [5.261, 0.075, 23.55], [7.01, 2.74, 24.651], [8.76, 0.077, 23.552], [7.01, 4.21, 23.258], [10.513, 6.739, 23.065], [10.51, 2.739, 24.657], [7.198, 0.381, 19.384], [5.349, 9.827, 19.381], [10.404, 5.605, 19.183], [1.606, 9.489, 19.638], [7.012, 6.738, 23.065], [10.511, 4.21, 23.266], [5.347, 4.577, 19.582], [11.274, 0.776, 16.829], [5.291, 5.917, 21.373], [3.736, 7.074, 17.46], [8.761, 5.325, 23.548], [8.756, 3.887, 25.078], [1.796, 5.685, 21.409], [1.761, 5.327, 23.553], [8.736, 4.178, 19.517], [8.666, 0.278, 21.448], [7.164, 5.623, 19.427], [10.599, 1.653, 20.969], [3.288, 1.792, 20.929], [1.686, 2.808, 21.231], [2.496, 3.644, 18.532], [3.507, 1.49, 23.068], [3.509, 9.463, 23.267], [8.696, 9.486, 19.749], [1.798, 0.23, 21.432], [3.156, 2.041, 16.551], [1.758, 0.077, 23.553], [7.012, 1.487, 23.068], [7.197, 6.837, 20.996], [3.507, 6.741, 23.07], [8.866, 8.032, 21.165], [5.26, 5.326, 23.549], [2.157, 8.198, 18.138], [5.262, 6.692, 25.023], [4.797, 1.272, 18.676], [10.509, 9.462, 23.262], [5.261, 3.885, 25.076], [5.261, 0.471, 21.26], [7.011, 9.459, 23.261], [7.091, 1.64, 20.93], [10.38, 0.098, 19.611], [6.913, 3.184, 19.667], [1.76, 1.445, 25.028], [10.408, 8.12, 19.175], [10.536, 6.766, 20.917], [3.51, 2.739, 24.653], [1.575, 8.114, 21.101], [8.759, 9.136, 25.078], [1.757, 9.137, 25.079], [3.775, 8.862, 20.165], [5.577, 6.124, 17.124], [3.317, 6.966, 21.012], [3.509, 7.99, 24.655], [5.261, 9.134, 25.077], [1.76, 3.887, 25.081], [6.668, 8.426, 19.908], [8.76, 1.444, 25.027], [8.399, 9.322, 17.628], [5.26, 1.443, 25.022], [3.51, 4.212, 23.264], [10.51, 1.49, 23.071], [7.011, 7.988, 24.651], [10.509, 7.988, 24.651], [11.068, 3.189, 16.418], [10.167, 4.818, 14.194], [8.049, 7.966, 15.179], [1.042, 1.67, 14.002], [10.492, 2.727, 19.038], [5.795, 4.736, 15.947], [3.947, 7.671, 15.501], [9.124, 4.419, 15.78], [8.91, 2.782, 21.03], [2.081, 5.947, 17.054], [9.098, 9.018, 16.014], [11.091, 6.791, 17.7], [7.428, 5.079, 15.157], [4.549, 9.372, 15.526], [4.742, 8.967, 17.525], [8.525, 3.924, 17.512], [10.501, 1.543, 15.333], [5.594, 9.427, 13.995], [3.115, 10.178, 15.163], [2.253, 1.043, 19.072], [9.424, -0.009, 14.956], [4.612, 3.248, 20.814], [4.584, 5.061, 14.816], [5.914, 2.843, 15.683], [9.809, 5.992, 16.611], [3.896, 6.097, 19.264], [4.839, 1.946, 16.976], [8.986, 2.568, 15.117], [1.436, 2.428, 17.954], [5.088, 3.778, 17.668], [10.691, 8.278, 16.329]]}, "run_times": ["melt and quench of 2 cells with the learned potential PET-MAD, 64 runs (175 atoms): 2,221 to 6,387 s each on 4 vCPUs (AMD EPYC, Intel Xeon).", "r²SCAN relaxation, 128 runs (175 atoms): 112 to 1,471 s each on 16 vCPUs (AMD EPYC, Intel Xeon).", "HSE06 single point, 4 runs (175 atoms): 628 to 1,194 s each on 16 vCPUs (AMD EPYC, Intel Xeon)."]}